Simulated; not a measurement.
{"film": "amorphous In–Ga–Zn oxide (In:Ga:Zn = 4:2:3)", "defect": "an oxygen vacancy", "method": "Plane-wave PAW DFT in VASP 6.6.1, with the potentials In_d, Ga_d_GW, Zn, O and H, at 450 eV, in a periodic amorphous cell of about 72 metal atoms, made self-consistent at the one k-point (¼, ¼, ¼). Each run begins with a rough one in PBEsol, which in a charged cell gives a BRMIX warning, as it starts from neutral atoms. Every run is a single point at a structure that r²SCAN relaxed in our DFT code, in a cell that a learned potential had quenched. A defect's structure is a minimum from a search about one site. It needn't be the lowest there, nor its charge the stable one. The cell has one defect for about 100 O, and a uniform background cancels any charge. Its O are matched to the perfect film's by the least movement, which also names any vacant site, and a distance from the defect is from the nearest of that site and its H. r²SCAN and LAK are meta-GGAs, and HSE06 is a screened hybrid. A shift is a core electron's binding energy, as XPS sees it, less its element's mean in the perfect cell. An initial-state shift has no hole, and is that of the depth of r²SCAN's 1s level, for the metals too. A shift with the hole comes from the cost in total energy of taking an electron from one atom's O 1s, In 3d, Ga 2p or Zn 2p shell and out of the cell, while the valence electrons relax, without spin, and the atoms and the other core electrons are held. That cost less the 1s level's depth is set against its mean over eight O, or two atoms of that metal, drawn at random from the perfect cell, and the difference is added to the initial-state shift. A defect's cell is aligned with the perfect one on the levels of the half of the atoms that lie furthest from the defect. The atoms described are any hydroxyl's O, the nearest metal to any H on metal and, where electrons are trapped, the nearby metal or pair of metals whose spheres gain most s electrons in r²SCAN. Beside an H, those must also match the metals that hold the electrons in our DFT code. If that leaves no O or no metal, the most changed one is added, which is that within 4 Å whose 1s level the defect moves most, up or down. In, Ga and Zn count as bonded to O within 2.65, 2.35 and 2.5 Å, and to H within 2.45, 2.2 and 2.25, and H to O within 1.3.", "film's_making": "The film is modelled by 6 cubic, periodic and stoichiometric cells of 168 atoms, with no surface and no hydrogen of their own. A learned potential cooled each from a melt, at 10 K/ps from 1,900 to 700 K, at no pressure. 2 more of this film's cells were dropped for beginning to crystallise. r²SCAN relaxed the cells to zero pressure, though a cube keeps a shear stress of about 1 GPa, and aged them: it put a vacancy (neutral, and +2) or a proton at each O, or a hydride beside each metal atom, relaxed, undid that and relaxed again, and kept any form that was over 0.04 eV lower with no O–O or metal–metal bond. A wider search can still find lower ones. A sputtered or ALD film isn't made so, and its structure may differ.", "known_errors": "An initial-state shift can have the wrong sign beside a defect: in our first 450 or so defects, r²SCAN's hole added 0.4 to 1.0 eV at a hydroxyl, and took 0.3 to 1.0 eV from a metal with trapped electrons, 0.2 ± 0.1 from a hydride's metal and 0.1 ± 0.2 from an O beside a vacancy. Beside a charged defect that was alone, with no free carriers, the shifts would be roughly 0.2 eV higher for each positive charge and lower for each negative one, which can be 100% of them, and that isn't added. The few drawn atoms leave the zero of the shifts with a hole unsure by about 0.04 eV, or 8% of a shift of 0.5 eV. In five defects' cells, a cutoff of 600 eV or four k-points moved r²SCAN's shifts by at most 0.01 eV, or 2% of their mean size. Between gases, such shifts were within about 5% of those of PySCF with all electrons, though each metal had only two or three gases. No larger cell was tried, and no second code has repeated a film.", "lab_check": "Against hydroxyls' measured O 1s shifts in eight crystalline hydroxides and oxyhydroxides, r²SCAN's were 14% (0.16 eV) off on average, mostly too small, which passes our bar of 25%. LAK's and HSE06's were 12% off. In amorphous InGaZnO₄, ZnGa₂O₄ and ZnAl₂O₄, seven separations of O 1s from a metal's line, less the same in that metal's own oxide, were 92% (0.23 eV) off in r²SCAN, which misses that bar, though the sources themselves scatter by 0.1 to 0.3 eV. The shifts of metal–metal bonds in GaSe and InSe had the right sign and were 33% too small, but are too few for a test. No shift at a vacancy or a hydride was checked.", "series": "XPS shifts: oxygen vacancies in amorphous In–Ga–Zn oxide (In:Ga:Zn = 4:2:3)", "cell": {"name": "cell 1, site 167", "atoms_with_no_defect": "In32 Ga16 Zn24 O96", "side_Å": 12.83, "film's_density_g/cm³": 6.04}, "charge": "+2", "metals_about_the_vacant_site_in_the_perfect_film": "In2GaZn", "atoms_within_4_Å_of_the_defect_or_described_below,_by_their_numbers_in_this_cell,_xyz_in_Å": "the vacant site: 0.00 0.00 0.00; O 99: -0.27 1.57 -1.00; Ga 32: -0.46 1.83 0.80; In 18: 0.70 -0.03 -1.98; O 113: -1.02 0.58 2.01; In 23: -2.01 -0.97 1.05; Zn 68: 1.60 -1.91 0.62; O 156: 1.36 -2.02 -1.32; O 101: -0.34 -2.31 1.54; O 114: -0.95 -1.09 -2.48; O 150: 1.17 2.18 1.56; O 137: 2.99 -0.45 0.62; O 139: -3.06 0.52 -0.13; Zn 48: -0.55 -2.79 -1.38; O 152: -2.53 -2.14 -0.60; O 107: 2.57 1.02 -1.93; Zn 60: 2.58 0.91 2.07; In 5: -2.94 -0.49 -2.07; Zn 54: -2.57 2.40 -0.94; Ga 42: -0.24 0.44 3.68; O 144: -1.78 3.13 0.95; O 146: 1.45 -0.24 3.44; Ga 41: 3.67 0.94 -0.51", "atoms": [{"line": "O 1s of atom 113", "is": "the most changed O within 4 Å", "neighbours_(and_how_many_O_each_metal_has)": "Ga at 1.82 Å (4 O), Ga at 1.85 Å (4 O), In at 2.07 Å (5 O)", "from_the_defect_Å": 2.33, "in_the_perfect_film": "Ga at 1.83 Å (4 O), Ga at 1.97 Å (5 O), In at 2.15 Å (6 O)", "moved_from_there_Å": 0.39, "initial-state_shift_in_r²SCAN_eV": 0.22, "of_which_the_change_from_the_perfect_film_eV": 0.62, "shift_with_the_hole_eV": {"r²SCAN": 0.56, "LAK": 0.58, "HSE06": 0.59}}, {"line": "Zn 2p of atom 68", "is": "the most changed metal within 4 Å", "neighbours": "O at 1.95, 1.99, 2.01 and 2.19 Å; nearest metal Zn at 2.77 Å", "from_the_defect_Å": 2.56, "in_the_perfect_film": "O at 2.02, 2.04, 2.17, 2.19 and 2.20 Å; nearest metal Zn at 2.79 Å", "moved_from_there_Å": 0.38, "initial-state_shift_in_r²SCAN_eV": 0.85, "of_which_the_change_from_the_perfect_film_eV": 0.46, "shift_with_the_hole_eV": {"r²SCAN": 0.96, "LAK": 1.03, "HSE06": 1.0}}], "other_atoms_within_4_Å": {"columns": "the atom (and its neighbours), its distance from the defect in Å, its initial-state shift in r²SCAN, and the change in that from the perfect film, in eV", "rows": ["O 99 (InGaZn, was InGa2) 1.88 -0.12 0.12", "Ga 32 (4 O, was 5 O) 2.05 -0.22 -0.06", "In 18 (5 O) 2.10 -0.04 0.11", "In 23 (5 O, was 6 O) 2.47 -0.43 0.35", "O 156 (InZn3) 2.77 0.59 0.43", "O 101 (In2Zn2) 2.80 0.31 0.24", "O 114 (In2Zn2) 2.87 -0.49 0.18", "O 150 (InGaZn) 2.92 0.02 0.32", "O 137 (InGaZn2) 3.08 0.32 0.16", "O 139 (In3Zn) 3.11 -0.43 0.06", "Zn 48 (5 O) 3.16 -0.13 0.00", "O 152 (In3Zn) 3.37 -0.22 0.11", "O 107 (In2Ga) 3.37 0.26 0.11", "Zn 60 (5 O) 3.43 -0.03 0.10", "In 5 (6 O) 3.63 -0.53 -0.05", "Zn 54 (6 O, was 5 O) 3.64 -0.39 -0.12", "Ga 42 (4 O) 3.72 -0.01 0.20", "O 144 (GaZn3) 3.73 0.25 0.12", "O 146 (Ga2Zn2) 3.75 0.45 0.04", "Ga 41 (4 O) 3.82 0.08 0.02"]}, "initial-state_shifts_in_r²SCAN_of_the_cell's_95_O": {"mean_change_from_the_perfect_film_of_the_12_within_4_Å_eV": 0.21, "greatest_eV": {"here": 0.79, "at_the_same_sites_in_the_perfect_film": 0.69}, "number_over_+0.8_eV": {"here": 0, "at_the_same_sites_in_the_perfect_film": 0}}, "rough_addition_to_the_shifts_beside_the_defect_if_it_were_alone,_with_no_background_or_free_carriers,_as_a_point_charge_in_the_film's_calculated_static_permittivity_eV": 0.4, "mean_seconds_for_one_hole_on_16_vCPUs,_with_the_last_two_starting_from_r²SCAN's_orbitals": {"the start in PBEsol": 167, "r²SCAN": 342, "LAK": 468, "HSE06": 2422}, "run_times": ["r²SCAN ground state, with core levels and field gradients, in VASP, 2 runs (167 to 168 atoms): 425 to 536 s each on 16 vCPUs (AMD EPYC, Intel Xeon).", "single points with a core hole in r²SCAN, then LAK, then HSE06, in VASP, 2 runs (167 atoms): 3,382 to 3,421 s each on 16 vCPUs (AMD EPYC, Intel Xeon).", "LAK ground state, with core levels and field gradients, in VASP (167 atoms): 1,040 s on 16 vCPUs (AMD EPYC).", "HSE06 ground state, with core levels and field gradients, in VASP (167 atoms): 2,668 s on 16 vCPUs (Intel Xeon)."]}